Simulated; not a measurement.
{"formula": "Nb2WO7F", "space_group": "Cmmm", "property": "electric field gradients and quadrupole couplings", "method": {"name": "r²SCAN+U (U = 3 eV on W)", "program": "dft", "known_error": "In our tests on 74 crystals, none a known magnet or with a U, 83 quadrupole couplings lay typically 10% from the measured ones, but small ones can be far off, and in four salts with nearly degenerate d orbitals Fe's Mössbauer splittings were mostly 1.6 to 3 times too large."}, "notes": ["The gradients are for atoms at rest. Vzz is the tensor's principal value of largest size. A coupling is the size of eQVzz/h, for the isotope's tabulated quadrupole moment Q (Stone, IAEA, INDC(NDS)-0833, 2021). A site's number counts its element's sites in the structure's order.", "Spin–orbit coupling is left out, which can move the gradients at and beside W. In our tests it moved some heavy elements' by next to nothing, and Bi's in Bi₂Se₃ by over half.", "We haven't compared a gradient at W with measurement, so the known error doesn't cover it.", "The gradients are those of the magnetic state, whose order, uneven filling of the orbitals or slight distortion can give a site a gradient or an asymmetry that the structure's symmetry forbids. Where it makes a site's atoms differ, the largest is given. An NQR line leaves out the hyperfine field of that order, which would split it.", "The remaining notes are on the crystal's structure and ground state.", "The magnetic orders were compared without spin–orbit coupling, which is strong on W, and can change which is lowest.", "r²SCAN+U can choose the wrong magnetic order, or give one to a crystal that really has none.", "A U can give moments to a compound with one d electron that really has none, as it does the metal SrVO₃, and VO₂, whose ions really pair."], "caution": "Some of these results are doubtful; see the notes after them.", "values": {"sites": {"Nb": {"Vzz_1e21_V_per_m2": -21.8, "asymmetry": 0.5, "Vzz_axis": "along c (towards a neighbouring O)", "isotope": "93Nb", "quadrupole_coupling_size_MHz": 169, "highest_NQR_line_MHz": 27.6}, "W": {"Vzz_1e21_V_per_m2": -37.3, "asymmetry": 0.93}, "O1": {"Vzz_1e21_V_per_m2": 2.57, "asymmetry": 0.8, "isotope": "17O", "quadrupole_coupling_size_MHz": 1.59, "highest_NQR_line_MHz": 0.434}, "O2": {"Vzz_1e21_V_per_m2": 1.06, "asymmetry": 0.66, "isotope": "17O", "quadrupole_coupling_size_MHz": 0.658, "highest_NQR_line_MHz": 0.184}, "O3": {"Vzz_1e21_V_per_m2": -5.37, "asymmetry": 0.21, "isotope": "17O", "quadrupole_coupling_size_MHz": 3.32, "highest_NQR_line_MHz": 0.988}, "F": {"Vzz_1e21_V_per_m2": 13.3, "asymmetry": 0.15}}}, "structure": {"cell": {"a": 6.473, "b": 10.583, "c": 3.828}, "sites": [["Nb", "4i", 0, 0.3032, 0], ["W", "2a", 0, 0, 0], ["O", "2d", 0, 0, 0.5], ["O", "4j", 0, 0.3091, 0.5], ["O", "8p", 0.1908, 0.1429, 0], ["F", "2b", 0.5, 0, 0]], "relaxed_in": "r²SCAN+U (U = 3 eV on W)", "starting_structure": "a calculated one, made by putting other elements into a structure from the Materials Project or the Crystallography Open Database and relaxing it with the learned potential PET-OMat"}, "ground_state": {"method": "r²SCAN+U", "program": "dft", "energy_above_hull_meV_per_atom": 30, "magnetic_order": "antiferromagnetic"}, "notes_on_the_results": {"notes": ["By Löwdin's projections, Nb's d orbitals hold 2.98 electrons, and dxy + dx²−y² − (dxz + dyz)/2 − dz² is −0.26, with z along the axis of Vzz. These counts move charge from anions to cations, so they compare only between sites with like neighbours, and to about 0.03 electron. A positive imbalance makes Vzz more positive, but uneven p orbitals, which aren't counted, often outweigh it.", "At W, O1, O2, O3 and F, a coarser mesh of k-points may change the gradient by up to a quarter, or by 0.04 × 10²¹ V/m² where it is small.", "Where the asymmetry is near 1, Vzz's sign and axis say little.", "The remaining notes are on the crystal's structure and ground state.", "The electrons with a U may settle in several states, and this is the lowest that a search found in this cell.", "The ground state's Fermi level lies about 1.7 eV above a gap of about 1.0 eV, with 2 electrons between them for every 22 atoms.", "The crystal comes out as a metal with its U, which suits insulators: a U favours moments, and an order of charges or orbitals that would open a gap can be missed.", "Spin–orbit coupling takes the ground state's largest spin moment from 0.32 to 0.20 μB."]}, "run_times": {"this_property": ["r²SCAN+U single point with electric field gradients, 2 runs (22 atoms, spin-polarised): 85 s (720 k-points) and 1.9 min (336 k-points) on 16 vCPUs.", "r²SCAN+U single point (22 atoms, 352 k-points, spin-polarised): 1.8 min on 16 vCPUs (Intel Xeon).", "Together these used 82 vCPU-minutes."]}}